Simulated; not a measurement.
{"step": "RhCl(CO)* → Rh(CO)* + Cl*", "face": "RhAl(110)", "about": "Part of a network of reactions for the thermal atomic layer deposition of RhAl on itself. The slab was cut from the crystal at rev-vdW-DF2's lattice (a = 2.990 Å), and is 6.4 Å thick, with its lowest 50% of atoms held and Al and Rh outermost. In rev-vdW-DF2 it had the lowest surface energy of 8 endings of 5 low-index faces that aren't polar, each in its smallest cell, at chemical potentials midway between those of the film's equilibria with its two neighbouring solids. In rev-vdW-DF2's tests of this slab with Cl, CO and an adatom, a finer k-mesh than the energies' moved an energy of adsorption by up to 0.04 eV (2.3%), a wider cell (where the site was the same) by 0.009 eV (0.5%), and more held layers by 0.06 eV (3.7%), where the percentages are of those energies' mean size.", "method": "Plane-wave PAW DFT in our DFT code. rev-vdW-DF2 made the structures and vibrations, from starts that learned potentials proposed, and r²SCAN+rVV10, optB88-vdW and RPBE are single points on those structures. optB88-vdW is close kin to rev-vdW-DF2, so their agreement shows little, and RPBE has no dispersion, so it binds large fragments too weakly. A star marks what is adsorbed. Each fragment is alone in its cell on a clean face, where a film that grows is crowded and rough. Energies are electronic, with no zero-point energy unless they say so. The slab is Al32Rh32, with its lowest 32 atoms held, in a cell of 1.01 nm² by 22.5 Å, with a dipole correction. Its k-mesh is 2×2 shifted for structures and 3×3 for energies, which are extrapolated from a Gaussian smearing of 0.2 eV. Each energy had a search for lower electronic states. rev-vdW-DF2's also tested for a magnet, and the other methods have spin only where it found one. Wavenumbers are with the slab held still, so by the reduced mass the stretch of a bond to one of its atoms is too low, by up to about half where that atom is much the lighter. Reactants and products are each at their lowest found, and apart, from runs that aren't among those timed here. Atoms count as bonded within 1.22 times the sum of their covalent radii plus 0.1 Å, and hollows of different stacking aren't told apart.", "search": "The learned potential PET-MAD began 18 scans and 40 guesses with the bonds half made, and refined the lowest, which it also tried at 24 other places. Another learned potential climbed from 32 copies of the lowest tops. DFT tried 4 of the lowest paths, and a lower one may exist. Moves between sites and conformers are taken to be faster than the step. One calculator jumped between all these structures, which is the likely cause of any warning on its trajectory's energy.", "known_errors": ["Against 15 barriers of small molecules on Ru, Rh, Ir and NiAl, derived from measurements (three are those of functionals that match molecular beams, one of them RPBE), the mean absolute error was 0.41 eV (46% of the mean size) in rev-vdW-DF2, 0.50 (55%) in r²SCAN+rVV10, 0.35 (39%) in optB88-vdW and 0.16 (18%) in RPBE. On average rev-vdW-DF2 put the 7 from the gas 0.56 eV (77%) too low, the 5 splittings on the surface 0.29 eV (31%) too low and the 3 recombinations 0.28 eV (22%) too high. In rev-vdW-DF2, 29 differences between them of over 0.2 eV (0.87 on average) were 58% off, and 86% had the right sign. So rev-vdW-DF2 missed our pass mark (0.2 eV and 25%, with differences under 50% off and 85% right in sign). RPBE met it. Trends between faces are barely tested. No measured case had a halogen, a precursor or a large ligand, or was on Mo or a silicide.", "In all 26 whole reactions that were checked against tabulated enthalpies (of metal halides, carbonyls and RuO₄), all four methods put the way from the gaseous precursor to the film too far uphill, by a mean 1.6 to 1.9 eV a molecule (47% to 57% of the mean size). Their spread doesn't show this error, and how it's shared among the steps is unknown.", "A random 162 steps were searched again on PET-MAD alone, about three times as hard and from another seed. In rev-vdW-DF2 its top was over 0.1 eV lower (about 14% of a typical barrier) in 24, and that much higher in 11. Only 10 of the lower ones were converged saddles that lead to the products, and those were at most 0.5 eV lower.", "As a test of the program alone, VASP made r²SCAN+rVV10 single points on the same structures for 1099 steps of smaller fragments without spin. Its barriers differed from our DFT code's by a mean 0.004 eV (0.6% of their mean size), and by at most 0.03."], "outcome": "The top is a saddle that was converged on DFT's forces, with a negative curvature along its mode. DFT relaxations from its two sides gave the structures before and after it. Those could stop at 0.05 eV/Å, so either may be a shelf and no true minimum.", "top_above_the_reactants_eV": {"rev-vdW-DF2": 0.57, "r²SCAN+rVV10": 0.63, "optB88-vdW": 0.57, "RPBE": 0.58, "range": "0.06 eV, 10% of their mean size (0.06 eV without RPBE)"}, "reaction_energy_eV": {"rev-vdW-DF2": 0.32, "r²SCAN+rVV10": 0.27, "optB88-vdW": 0.29, "RPBE": 0.24, "range": "0.08 eV, 29% of their mean size (0.05 eV without RPBE)", "signs": "agree"}, "rates": {"about": "By transition-state theory, at kT/h over the highest in free energy of the top and the two sides, with no tunnelling, diffusion or count of equivalent paths. Where two fragments meet, a constant is per site, and is to be multiplied by both coverages. The adsorbate's atoms vibrate harmonically on a rigid slab, with imaginary modes and those under 50 cm⁻¹ raised to that, which understates the entropy of what is loosely bound.", "°C": [200, 300, 400], "forward": {"rev-vdW-DF2_zero_point_change_to_the_top_eV": -0.02, "rev-vdW-DF2_prefactor_over_the_top_at_300_°C_per_s": "3.9e+12", "log10_rate_constant_per_s": {"rev-vdW-DF2": [6.7, 7.7, 8.5], "r²SCAN+rVV10": [6.1, 7.2, 8.1], "optB88-vdW": [6.7, 7.8, 8.5], "RPBE": [6.6, 7.7, 8.4], "range": [0.6, 0.6, 0.4], "range_without_RPBE": [0.6, 0.6, 0.4]}}, "backward": {"rev-vdW-DF2_zero_point_change_to_the_top_eV": -0.02, "rev-vdW-DF2_prefactor_over_the_top_at_300_°C_per_s": "1.6e+12", "log10_rate_constant_per_s": {"rev-vdW-DF2": [9.6, 10.1, 10.4], "r²SCAN+rVV10": [8.6, 9.2, 9.7], "optB88-vdW": [9.4, 9.9, 10.2], "RPBE": [8.7, 9.4, 9.8], "range": [1.0, 0.9, 0.7], "range_without_RPBE": [1.0, 0.9, 0.7]}}}, "in_rev-vdW-DF2": {"apart": {"RhCl(CO)*": "Rh to 2 Al and 2 Rh; C to 1 Rh; Cl to 1 Rh", "Rh(CO)*": "Rh to 2 Al and 2 Rh", "Cl*": "Cl to 1 Al and 2 Rh"}, "along_the_path": {"before": {"eV_against_the_top_on_the_structures_mesh": -0.56, "parting_Rh1–Cl4_Å": 2.32, "bonded": "Rh to 2 Al and 2 Rh; C to 1 Rh; Cl to 1 Rh"}, "top": {"eV_against_the_top_on_the_structures_mesh": 0.0, "parting_Rh1–Cl4_Å": 2.99, "bonded": "Rh to 2 Al and 2 Rh; C to 1 Rh; Cl to 2 Al and 1 Rh"}, "after": {"eV_against_the_top_on_the_structures_mesh": -0.2, "parting_Rh1–Cl4_Å": 4.68, "bonded": "Rh to 2 Al and 2 Rh; C to 1 Rh; Cl to 1 Al and 2 Rh"}}, "at_the_top": {"bonds_to_the_slab_Å": {"Rh1–Al(s)": [2.34, 2.42], "Rh1–Rh(s)": [2.73, 3.02], "C2–Rh(s)": [2.06], "Cl4–Rh(s)": [2.49], "Cl4–Al(s)": [2.75, 2.78]}, "own_bonds_Å": {"Rh1–C2": 1.95, "C2–O3": 1.18}, "bader_charge_e": -1.54, "bader_charges_e": {"Rh1": -0.67, "C2": 0.82, "O3": -1.09, "Cl4": -0.59}, "work_function_eV": {"clean": 5.05, "with_it": 5.26}, "d_band_centre_of_the_bonded_atoms_when_clean_eV": -1.61, "largest_move_of_a_slab_atom_Å": 0.15, "wavenumbers_cm-1": "79i 41 82 97 105 172 195 204 280 378 451 1808", "structure_Å": "Rh1 0.00 0.00 1.73; C2 -1.73 0.85 1.99; O3 -2.39 1.06 2.94; Cl4 2.55 1.53 2.03; Al(s) -0.84 -1.52 0.05; Al(s) 0.93 1.06 -0.14; Rh(s) -1.77 1.04 -0.06; Rh(s) 1.78 -1.49 -0.20; Al(s) 2.62 3.45 0.02; Rh(s) 3.57 0.93 -0.16"}}, "run_times": ["a search for a fragment's poses with the learned potential PET-MAD (68 atoms): 275 s on 16 vCPUs (AMD EPYC).", "a search for a step's saddles with the learned potential PET-MAD (68 atoms): 352 s on 16 vCPUs (AMD EPYC).", "rev-vdW-DF2 search for a saddle and its ends in our DFT code, with the learned potential PET-MAD choosing the steps, 2 runs (68 atoms): 327 to 544 s each on 16 vCPUs (AMD EPYC).", "rev-vdW-DF2 relaxation of a slab in our DFT code (64 atoms): 21 s on 16 vCPUs (AMD EPYC).", "rev-vdW-DF2 single point on a slab in our DFT code, with a search for lower electronic states, 3 runs (64 to 68 atoms): 12 to 200 s each on 16 vCPUs (AMD EPYC).", "r²SCAN+rVV10 single point on a slab in our DFT code, with a search for lower electronic states, 2 runs (64 to 68 atoms): 55 to 80 s each on 16 vCPUs (AMD EPYC).", "optB88-vdW single point on a slab in our DFT code, with a search for lower electronic states, 2 runs (64 to 68 atoms): 19 to 33 s each on 16 vCPUs (AMD EPYC).", "RPBE single point on a slab in our DFT code, with a search for lower electronic states, 2 runs (64 to 68 atoms): 16 to 49 s each on 16 vCPUs (AMD EPYC, Intel Xeon).", "searches for saddles and their ends with a learned potential, and not DFT (68 atoms): 20 s on one shared H100.", "rev-vdW-DF2 force constants of an adsorbate by finite differences in our DFT code (68 atoms): 928 s on 16 vCPUs (Intel Xeon)."]}